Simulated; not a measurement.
{"formula": "CaO", "space_group": "Fm-3m", "property": "point defect", "of": {"defect": "Li on Ca's site"}, "method": {"name": "DD-RSH-CAM supercell at one k-point, with the atoms held where r²SCAN left them after a search in PBEsol (or, for a state with two separate holes, where PBEsol+U then moved them), and corrected for its size", "program": "VASP 6.6.1, with our DFT code for the band gap and the permittivities, and pydefect 0.10.1 for the correction", "known_error": "Four deep acceptors' levels were 0.4 to 1.2 eV deeper than measured. No level for a second hole on a separate O was checked against measurement."}, "notes": ["Charges from +1 to −1 were calculated, in a supercell of 54 atoms whose images lie 10.2 Å apart. There, at one mean-value k-point, away from Γ, VASP relaxed eight defect structures with PBEsol, and then, with r²SCAN, the best at each charge that the defect held. A relaxation stops, often at its first step in the second functional, once it is predicted to gain under 4 meV more in the first or 8 meV in the second, and that gain is counted. One that runs out of steps may have up to 50 meV left. The size correction (after Kumagai and Oba) uses a static permittivity of 14.0.", "In our tests on nine oxides of Zn, Cd or main-group metals, DD-RSH-CAM's gap was always wider than the measured one, by 0.7 eV on average. So this gap may be too wide, and levels may lie nearer one edge or both than is given.", "The remaining notes are on the crystal's structure and ground state.", "The gap in r²SCAN is typically 20 to 30% too narrow, by our tests."], "structure": {"cell": {"a": 4.795}, "sites": [["Ca", "4a", 0, 0, 0], ["O", "4b", 0.5, 0.5, 0.5]], "relaxed_in": "r²SCAN", "starting_structure": "a measured one from the Crystallography Open Database"}, "values": {"host_band_gap_eV": 7.06, "stable_charges": [1, 0, -1], "further_charges_may_be_stable": true, "transition_levels": [{"charges": "+1/0", "above_valence_band_eV": 1.49, "below_conduction_band_eV": 5.58}, {"charges": "0/-1", "above_valence_band_eV": 1.74, "below_conduction_band_eV": 5.32}]}, "ground_state": {"method": "r²SCAN", "program": "our DFT code", "energy_above_hull_meV_per_atom": 0, "magnetic_order": "none"}, "notes_on_the_results": {"notes": ["VASP then ran DD-RSH-CAM on three of the defect's structures and on the perfect cell, with the atoms held. Those are the states that were stable in r²SCAN or might become so, and the hybrid hasn't tested any other charge. The valence-band top is the perfect cell's highest level, moved by r²SCAN's step from its k-point to the true top, and the gap of 7.1 eV is DD-RSH-CAM's by our DFT code. DD-RSH-CAM's share of exact exchange falls from 100% at short range to 28% at long range, which is the inverse of the crystal's electronic permittivity, and is half way between at 0.3 Å.", "At a charge of +1, DD-RSH-CAM was also run on a state with two holes on separate O atoms and parallel spins, which PBEsol and r²SCAN seldom keep. For its structure, VASP relaxed the state at a charge of 0 in PBEsol with a Hubbard U of 7 eV on O's 2p shell. It then started a second hole on each of two likely O atoms nearby, in turn, and kept the lowest result. The atoms' moves as that hole settled were added to the structure that the hybrid has at 0, and the atoms were held there. No energy here includes the U. With its holes 3.4 Å apart, and 2.4 and 2.5 Å from the defect, it lies 0.55 eV below the search's own state at a charge of +1, and so is the one that counts. The search's state has no spin, and holds both holes in an O–O bond of 1.55 Å, a peroxide. The search may have missed a peroxide on another pair of O atoms that is lower than either state. That would put the second hole's level further above the valence-band top, and could leave the charge between the two levels unstable. The separate holes were calculated on no other pair of O atoms, nor with opposed spins, so a state with two holes may lie lower than any here. Nor was a third hole started on a further O, which might add a level.", "As the Fermi level rises through the gap, the defect's charge goes from +1 to 0, then −1. (+1/0) lies 1.49 eV above the valence-band top and 5.58 eV below the conduction-band bottom. (0/−1) lies 1.74 eV above the valence-band top and 5.32 eV below the conduction-band bottom.", "Counting from the valence-band top, the study from r²SCAN's energies, in HSE06's gap of 5.3 eV, has (0/−1) at 0.89 eV. That puts (0/−1) 4.42 eV below HSE06's conduction-band bottom. That study's energy at a charge of 0 isn't plain r²SCAN's, whose self-interaction tends to spread a carrier. The trapped hole's energy is taken from its orbital, as calculated in the same structure without that carrier.", "At a charge of −1, it has 6 O at 2.42 to 2.49 Å, where Ca had 6 O at 2.40 Å. At a charge of 0, with one unpaired electron and 85% of the atoms' spin on one O, it has 5 O at 2.06 to 2.49 Å, where Ca had 6 O at 2.40 Å, and lies 0.3 Å off the site. At a charge of +1, with two unpaired electrons and 86% of the atoms' spin on two O, it has 4 O at 1.97 to 2.52 Å, where Ca had 6 O at 2.40 Å, and lies 0.5 Å off the site.", "With self-interaction taken out, the study in r²SCAN traps a hole 0.89 eV from the valence-band top, at a charge of 0. Methods can differ by half an eV or more on such a carrier, even on one structure.", "Except in the state with two separate holes, each charge's spin was chosen in PBEsol, at a k-point that splits degenerate levels, so a higher one may be the true one. Only the nearest neighbours are listed, so longer bonds may be left out."]}, "run_times": {"this_property": ["Our DFT code, r²SCAN DFPT permittivity and Born charges with their ground state (2 atoms, 7×7×7 k-mesh, 7×7×7 k-mesh for the density and further k-points of its own for the field's response): 5 s on 4 vCPUs (AMD EPYC).", "Our DFT code, RPA@r²SCAN dielectric matrix at one q-point with its ground state (2 atoms, 16 k-points, 247 empty bands, 150 eV screening cutoff): 2 s on 4 vCPUs (AMD EPYC).", "Our DFT code, DD-RSH-CAM single point (2 atoms, 6×6×6 k-mesh): 3 s on 16 vCPUs (Intel Xeon).", "Our DFT code, r²SCAN single point (2 atoms, 7×7×7 k-mesh): 4 s on 4 vCPUs (Intel Xeon).", "Our DFT code, HSE06 single point (2 atoms, 6×6×6 k-mesh): 2 s on 16 vCPUs (Intel Xeon).", "Our DFT code, r²SCAN single point with band energies (2 atoms, 9×9×9 k-mesh, bands at 4 k-points): 4 s on 4 vCPUs (Intel Xeon).", "Our DFT code, r²SCAN DFPT Γ-point phonons, permittivity and Born charges with their ground state (2 atoms, 7×7×7 k-mesh, 7×7×7 k-mesh for the density and further k-points of its own for the field's response): 7 s on 4 vCPUs (Intel Xeon).", "pydefect, finite-size charge corrections, 15 runs: 2 to 3 s each on 4 vCPUs, summing to 40 s.", "Its runs, timed or not, include those on the perfect crystal, and the semilocal search for the defect's structures."]}}